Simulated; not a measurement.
{"formula": "AuAlO2", "space_group": "P6_3/mmc", "property": "surface energy and band edges", "of": {"face": "(0 0 0 1)", "terminations": ["O, with Al at 0.94 Å beneath it as cut", "Au, with O at 2.11 Å beneath it as cut"]}, "method": {"name": "r²SCAN on a slab", "program": "dft"}, "notes": ["The cut breaks 13.7 Au–O (2.11 Å) bonds per nm², for the two new faces together.", "The slab's two sides differ, so its energy and stress are their means, and any pair of numbers is in the order of the terminations.", "The slab is bare and stoichiometric. A learned potential (PET-OMat) chose its cut.", "The values leave out spin–orbit coupling."], "caution": "Some of these results are doubtful; see the notes after them.", "structure": {"cell": {"a": 2.9, "c": 12.225}, "sites": [["Au", "2c", "1/3", "2/3", 0.25], ["Al", "2a", 0, 0, 0], ["O", "4f", "1/3", "2/3", 0.0771]], "relaxed_in": "r²SCAN", "starting_structure": "a calculated one from the Materials Project", "slab": {"atoms": 16, "thickness_A": 24.4, "surface_cell": {"a": 2.9, "b": 2.9, "gamma": 120.0}}}, "values": {"mean_surface_energy_J_per_m2": null, "ionisation_energy_eV": null, "electron_affinity_eV": null}, "ground_state": {"method": "r²SCAN", "program": "dft", "energy_above_hull_meV_per_atom": 15, "magnetic_order": "none"}, "notes_on_the_results": {"notes": ["As cut, the slab has an electric field inside, from a polar cut or from charge that passes between its sides, and it wasn't relaxed. Another termination of this face needn't have one. Such a field tilts a slab's levels, and makes its energy depend on its thickness. So its figures are unreliable, and none is given as a value.", "The remaining notes are on the crystal's structure and ground state.", "In our tests on compounds of Rh, Ir, Pd, Pt or Au with oxygen or a halogen, so narrow a gap in r²SCAN was typically 45 to 65% narrower than HSE06's, which may itself be too wide."], "on_the_method": {"known_error": "None applies, since it gives no value."}}, "run_times": {"this_property": ["The learned potential PET-OMat, first guess at the structure, which DFT may not use (8 atoms): 7 s on 4 vCPUs (Intel Xeon).", "The learned potential PET-OMat, screening and relaxations of candidate slabs, 4 runs (at most 128 atoms): from 24 s (1 face) to 6.2 min (13 faces) on 16 vCPUs, summing to 9.8 min.", "r²SCAN relaxation in a fixed cell (40 atoms, 12 k-points, cell with vacuum, 5 steps): 84 s on 4 vCPUs (Intel Xeon Platinum 8259CL).", "r²SCAN relaxation in a fixed cell, 4 runs (cell with vacuum): from 25 s (56 atoms, 16 k-points, 4 steps) to 2.2 min (64 atoms, 39 k-points, 6 steps) on 16 vCPUs (AMD EPYC), summing to 4.5 min.", "r²SCAN single point, 10 runs: from 6 s (8 atoms, 98 k-points) to 1.7 min (8 atoms, 2,565 k-points) on 4 vCPUs, summing to 5.3 min.", "r²SCAN single point, 9 runs (cell with vacuum): from 13 s (16 atoms, 361 k-points) to 3.0 min (64 atoms, 95 k-points) on 16 vCPUs (AMD EPYC), summing to 11 min.", "r²SCAN single point with band energies (56 atoms, 30 k-points, bands at 27 k-points, cell with vacuum): 38 s on 16 vCPUs (AMD EPYC).", "r²SCAN single point with band energies, 2 runs (8 atoms, bands at 1 k-point): 6 s (243 k-points) and 6 s (98 k-points) on 4 vCPUs (AMD EPYC).", "HSE06 single point with band energies (8 atoms, 243 k-points, bands at 2 k-points): 13 s on 16 vCPUs (AMD EPYC).", "HSE06 single point, 2 runs (40 atoms, cell with vacuum): 71 s (12 k-points) and 2.1 min (14 k-points) on 16 vCPUs (AMD EPYC).", "Together these used 8.4 vCPU-hours.", "These runs were for 4 cuts of its faces together."]}}